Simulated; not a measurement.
{"formula": "BaFeSi4O10", "space_group": "P4/ncc", "property": "relaxed structure and ground state", "method": {"name": "HSEsol", "program": "dft", "in_general": "The crystal is relaxed with density functional theory in a plane-wave PAW code, using HSEsol, a hybrid of PBEsol with a quarter of exact exchange at short range, with spin. DFT starts from a learned potential's guess (PET-MAD or PET-OMat) where that lies near the starting structure, and from the starting structure too where the guess goes far. A few collinear magnetic orders are tried wherever a moment survives, and the relaxation keeps the starting symmetry unless such an order lowers it. All this is at 0 K, for perfectly ordered crystals, without zero-point energy, spin–orbit coupling, a Hubbard U or long-range dispersion forces. Here r²SCAN relaxes each crystal first and searches its magnetic orders. HSEsol then relaxes it again on a coarser k-mesh, and its energy is corrected to the usual mesh by the change that r²SCAN shows between the two. In HSE06, where we tested it, that leaves an error of about 2 meV per atom in an insulator, and up to 20 in a metal. Where both functionals give a crystal no moments and a gap of over 0.15 eV, and r²SCAN shows that the coarser mesh displaces its structure, that is corrected in the same way.", "caveats": ["HSEsol keeps HSE06's screening length, which HSE06's authors chose partly by its agreement with 13 solids' measured band gaps, and this crystal may have been among them."]}, "structure": {"origin_choice": 2, "cell": {"a": 7.492, "c": 16.108}, "sites": [["Ba", "4b", 0.75, 0.25, 0], ["Fe", "4c", 0.25, 0.25, 0.0916], ["Si", "16g", 0.0157, 0.0672, 0.3457], ["O", "8f", 0.5302, 0.4698, 0.25], ["O", "16g", 0.0027, 0.219, 0.8635], ["O", "16g", 0.0226, 0.1171, 0.0903]], "relaxed_in": "HSEsol", "starting_structure": "a measured one from the Crystallography Open Database", "before_relaxation": {"space_group": "P4/ncc", "origin_choice": 2, "cell": {"a": 7.516, "c": 16.077}, "sites": [["Ba", "4b", 0.75, 0.25, 0], ["Fe", "4c", 0.25, 0.25, 0.092], ["Si", "16g", 0.0191, 0.0646, 0.3452], ["O", "8f", 0.5258, 0.4742, 0.25], ["O", "16g", 0.0025, 0.2223, 0.8623], ["O", "16g", 0.0254, 0.1085, 0.09]]}}, "values": {"volume_Å3_per_atom": 14.13, "density_g_per_cm3": 3.42, "formation_energy_eV_per_atom": -2.891, "band_gap_eV": 4.21, "least_direct_gap_eV": 4.21, "magnetic_order": "antiferromagnetic", "net_spin_moment_μB_per_formula_unit": 0.0, "largest_atomic_spin_moment_μB": 3.44}, "measured": ["Measured at an unlisted temperature: a = 7.516 Å and c = 16.077 Å (Hazen and Burnham, American Mineralogist 59, 1166, 1974; COD 9000418). The relaxed volume is 0.5% smaller. In the measured cell, the relaxed fractional coordinates put every atom within 0.07 Å of its measured place."], "notes_on_the_results": {"notes": ["Relaxed BaFeSi₄O₁₀: space group P4/ncc, 64 atoms in the primitive cell, 14.13 Å³ per atom, 3.42 g/cm³", "Neighbours: Ba has 8 O (4 at 2.70 and 4 at 2.91 Å) [4 more O at 3.55 Å]. Fe has 4 O at 1.97 Å [FeO₄ square]. Si has 4 O at 1.58 to 1.63 Å [SiO₄ tetrahedron, angles 105 to 115°]. O1 has 2 Si at 1.60 Å (177° apart). O2 has 2 Si at 1.62 and 1.63 Å (151° apart) and 1 Ba at 2.91 Å. O3 has 1 Si at 1.58 Å, 1 Fe at 1.97 Å (Si–O–Fe 133°) and 1 Ba at 2.70 Å. The shortest Si–Si distance is 3.15 Å, Fe–Si 3.26 Å and Ba–Si 3.47 Å.", "Formation energy: −2.891 eV per atom, from bcc Ba (space group Im-3m), ferromagnetic bcc Fe (space group Im-3m), Si (space group Fd-3m) and O₂ molecules.", "Magnetism: undecided, since HSEsol can't rank its best parallel and opposed orders. The results here are for the one that is antiferromagnetic, with no net moment. Spins are parallel out to 6.06 Å, and opposed in all of the Fe–Fe pairs at 7.35 Å and in none at 7.49 Å. The spins form (001) layers 3.0 to 5.1 Å apart, two up and two down. The moments within atomic spheres, whose radii are about 0.4 of each atom's shortest bond and so grow with it, are Fe ±3.44, O3 ±0.04 μB. With these spins parallel, the net moment is 4.00 μB per formula unit, which counts the spin outside the spheres too. r²SCAN searched the magnetic orders from six collinear starts, and its best with opposed spins was then relaxed in HSEsol, as were parallel spins. In HSEsol it lies 0.1 meV per Fe below them, which is too little to rank them. The order that can't be ranked against this one has a net moment. In r²SCAN itself, the best order with opposed spins lies 0.2 meV per Fe below parallel spins.", "The d or f electrons can settle in several states. Started from orbitals that a U had ordered, they end 32 meV per atom lower than from the usual start, before HSEsol moves any atom, and that state is given. The U itself isn't in the result.", "r²SCAN had relaxed the crystal to 14.37 Å³ per atom.", "Band gap (HSEsol): 4.21 eV, direct, at Γ. The valence bands are as high at A, to within 0.01 eV. On this structure r²SCAN's gap is 2.10 eV, and direct, at a point near k = (0.38, 0.21, 0.25). Here k is in the reciprocal axes of the conventional cell."]}, "run_times": {"this_calculation": ["The learned potential PET-OMat, first guess at the structure, which DFT may not use (64 atoms): 10 s on 4 vCPUs (AMD EPYC).", "r²SCAN single point, 11 runs (64 atoms, spin-polarised): from 11 s (8 k-points, light settings) to 62 s (75 k-points) on 16 vCPUs (AMD EPYC), summing to 5.1 min.", "r²SCAN single point, 3 runs (64 atoms): from 14 s (8 k-points, light settings) to 37 s (4 k-points, spin-polarised) on 4 vCPUs (AMD EPYC), summing to 79 s.", "r²SCAN relaxation (64 atoms, 18 k-points, spin-polarised, 6 steps): 29 s on 16 vCPUs (AMD EPYC).", "HSEsol single point, 4 runs (64 atoms, 4 k-points, spin-polarised): 3.0 to 14 min each on 32 vCPUs, summing to 33 min.", "PBEsol+U single point, 6 runs (64 atoms, 4 k-points, spin-polarised): 17 to 32 s each on 4 vCPUs (AMD EPYC), summing to 2.2 min.", "PBEsol+U search for the lowest filling of the orbitals, 3 runs (64 atoms, 4 k-points, spin-polarised, light settings): 46 to 94 s each on 16 vCPUs (AMD EPYC), summing to 3.4 min.", "HSEsol relaxation, 2 runs (64 atoms, 4 k-points, spin-polarised, 8 steps): 20 to 25 min each on 32 vCPUs.", "r²SCAN single point with band energies, 2 runs (64 atoms, 75 k-points, spin-polarised): 61 s (bands at 18 k-points) and 6.7 min (bands at 34 k-points) on 16 vCPUs.", "HSEsol single point with band energies, 2 runs (64 atoms, 8 k-points, bands at 3 k-points, spin-polarised): 7.1 to 9.4 min each on 32 vCPUs (AMD EPYC).", "Together these used 55 vCPU-hours."]}}